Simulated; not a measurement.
{"formula": "In3SnSe6", "space_group": "P2_1/m", "property": "plasma frequency and Fermi velocity", "method": {"name": "r²SCAN+rVV10", "program": "The DFT code and BoltzTraP2 26.3.1", "known_error": "In our tests on 28 metals, its plasma frequencies missed the measured ones by 13% in the median and were mostly too high, most of all in the magnets Fe and FeSn, at 1.7 and 2.6 times the measured."}, "notes": ["BoltzTraP2 interpolated the bands from 301 irreducible k-points. The sums over the Fermi surface are at 300 K, without spin–orbit coupling. The plasma frequency is Drude's, unscreened. All electrons are taken to have one mean free path λ, which isn't calculated. Correlations that make electrons heavier are left out."], "values": {"plasma_frequency_eV": 1.67, "rms_fermi_velocity_1e5_m_per_s": 4.77, "resistivity_times_mean_free_path_1e-16_ohm_m2": 88.4, "lowest_plasma_frequency_eV": 0.89, "highest_plasma_frequency_eV": 2.56, "resistivity_times_mean_free_path_along_best_axis_1e-16_ohm_m2": 38.4, "resistivity_times_mean_free_path_along_worst_axis_1e-16_ohm_m2": 287}, "structure": {"cell": {"a": 11.693, "b": 3.89, "c": 12.89, "beta": 119.35}, "sites": [["In", "2e", 0.0743, 0.25, 0.3855], ["In", "2e", 0.2688, 0.25, 0.0425], ["In", "2e", 0.6372, 0.25, 0.689], ["Sn", "2e", 0.2692, 0.25, 0.7594], ["Se", "2e", 0.0426, 0.25, 0.7727], ["Se", "2e", 0.3239, 0.25, 0.4368], ["Se", "2e", 0.489, 0.25, 0.2543], ["Se", "2e", 0.64, 0.25, 0.0606], ["Se", "2e", 0.85, 0.25, 0.906], ["Se", "2e", 0.855, 0.25, 0.4212]], "relaxed_in": "r²SCAN+rVV10", "starting_structure": "a calculated one from the Alexandria database"}, "ground_state": {"method": "r²SCAN+rVV10", "program": "dft", "energy_above_hull_meV_per_atom": 68, "magnetic_order": "none"}, "notes_on_the_results": {"notes": ["The plasma frequency is 2.56 eV along b, 0.99 at 2° from the normal to the bc plane and 0.89 at 2° from c, with a root mean square of 1.67. On their own k-mesh, these sums have 0.12 states per eV and atom at the Fermi level.", "The resistivity times λ is 38.4 × 10⁻¹⁶ Ω m² along b, 227 at 6° from the normal to the bc plane and 287 at 6° from c, with a harmonic mean of 88.4."]}, "run_times": {"this_property": ["r²SCAN+rVV10 single point with band energies, 5 runs (20 atoms, 90 k-points): from 33 s (bands at 46 k-points) to 97 s (bands at 320 k-points) on 16 vCPUs, summing to 6.1 min.", "BoltzTraP2, band interpolation and Boltzmann transport, 3 runs (20 atoms, 5 bands): from 2 s (46 irreducible k-points) to 3 s (120 irreducible k-points) on 4 vCPUs (Intel Xeon), summing to 7 s.", "Together these used 98 vCPU-minutes."]}}